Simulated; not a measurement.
{"what": "The passage of one W atom through monolayer 1H-WS₂ with no defect.", "series": ["Metals through monolayer 1H-WS₂ with no defect (the metal changes)", "W through openings in monolayer 1H-WS₂ (the opening changes)", "W through sheets with no defect (the sheet changes)"], "method": "Plane-wave PAW DFT in our DFT code, with a smooth cutoff about 330 eV, Gaussian smearing of 0.01 eV, a dipole correction and a search for lower electronic states at each minimum and top. Structures, and every value that names no other method, are from r²SCAN+rVV10 on Γ alone, at its own lattice constant. The values of HSE06+rVV10, rev-vdW-DF2, RPBE are single points at those structures, and not their own minima or saddles. HSE06's rVV10 has our DFT code's own fitted damping. RPBE has no dispersion. Each value under energies includes the change that r²SCAN+rVV10 gave on a Γ-centred 3×3 k-mesh. The periodic cell is neutral, with one guest, and the sheet free-standing, with no substrate, metal film or field. Energies are static, with no zero-point or thermal terms, and with collinear spin and no spin–orbit coupling.", "search": "The learned potential PET-MAD-S 1.6 proposed the structures: it dropped the atom on up to ten spots of each face (or of one, where they're alike) and put it at 16 random places in the sheet, all within 2.4 Å of the cell's middle, and relaxed 7 ways through, of which 1 had its minima relaxed in DFT. The minima and tops given here were then relaxed in r²SCAN+rVV10, with every atom free and the cell fixed, the tops by a climbing elastic band. The atom was also dropped on any of the usual sites that those lacked in r²SCAN+rVV10 itself. The path is the lowest over all those hops, which may be joined through copies by symmetry. Hops that looked far lower than the highest weren't climbed. No path was tried on which the atom stays behind in place of one of the sheet's, so a lower route may exist. Bands were split at their relaxed dips, which then count as stops.", "lab_check": "The barriers are unchecked, as we found no measured one for a metal's passage through a known opening. Against related measurements, mostly on supported sheets or bulk crystals, r²SCAN+rVV10 missed two of our marks. Taking a top under the free atom's energy plus 0.3 eV as passable, it gave 4 of 5 reported outcomes (3 of them inferred with DFT's help), but not the only one that was blocked, Au at bilayer silica. For K on graphene it gave a binding 46% (0.46 eV) stronger, and a height just over 7% lower, than those on graphite, against marks of 25% and 7%. It met our marks on 6 bond lengths in graphene's holes (1.2% off on average; 4 are EXAFS fits of N-doped carbon powders) and on adatoms' sites and magnetism (5 of 6 right, but not Co's site).", "known_errors": "The search can miss a lower path or minimum. A second one, with other random starts and twice the effort, moved 5 of 58 random cases' barriers by over 0.1 eV: one down by 0.4 eV (53%), and four up by 8 to 14%. Another learned potential led DFT to a barrier over 0.1 eV lower in 2 of 27 (by 4 to 5%), and to such a deeper minimum in 1 of 28 (by 7% of its binding). Cells about twice as large moved 10 barriers by 0.05 eV on average (1.5% of their mean, but 45% of the smallest), and their binding energies by up to 7%, though the cases that depend most on the k-mesh weren't among them. In 4 cases VASP, on the same structures, differed by up to 0.02 eV in the barrier (at most 8%) and up to 0.13 eV in the binding energy (29% of that one).", "definitions": "A minimum counts if the guest has pulled none of the sheet's atoms from its place, or else only where no other was found. A landing is the lowest such one that an atom dropped from that side relaxed into, which can lie within the sheet, or at which the proposed paths stopped at over 2.1 Å from the middle on that side, if the way from there has the same top. A barrier is the path's top over that landing, so it leaves out the energy to get away again afterwards. The binding energy is the free atom's and the empty sheet's, less that of the deepest minimum that counts, which needn't lie on the path. A height is over the sheet's middle plane, as that lies about the atom. The solid metal is bcc W.", "empty_sheet": {"cell": "W27S54", "unstrained_lattice_constant_A": 3.17, "faces_are_alike": true, "widest_straight_channel_radius_to_the_nuclei_A": 1.83, "cell_moment_muB": {"r²SCAN+rVV10": 0.0, "HSE06+rVV10": 0.0, "rev-vdW-DF2": 0.0, "RPBE": 0.0}, "highest_filled_and_lowest_empty_level_from_the_upper_vacuum_eV": {"r²SCAN+rVV10": [-5.95, -3.98], "HSE06+rVV10": [-6.19, -3.83]}}, "free_atom_moment_muB": {"r²SCAN+rVV10": 6.0, "HSE06+rVV10": 6.0, "rev-vdW-DF2": 6.0, "RPBE": 6.0}, "outcome": "A trap lies on the path, out of which the atom has to climb about 4.8 eV in r²SCAN+rVV10, more than the barrier from above. In r²SCAN+rVV10 the cell's moment is 6 μB at the upper landing and 0 at the top, so the barrier assumes that the spin changes freely on the way.", "energies": {"barrier_from_above_eV": {"r²SCAN+rVV10": 2.28, "HSE06+rVV10": 2.18, "rev-vdW-DF2": 1.77, "RPBE": 2.31}, "binding_energy_eV": {"r²SCAN+rVV10": 2.54, "HSE06+rVV10": 2.51, "rev-vdW-DF2": 3.14, "RPBE": 1.94}, "top_over_the_free_atom_eV": {"r²SCAN+rVV10": 0.85, "HSE06+rVV10": 0.83, "rev-vdW-DF2": 0.14, "RPBE": 1.49}, "top_over_the_deepest_minimum_eV": {"r²SCAN+rVV10": 3.39, "HSE06+rVV10": 3.34, "rev-vdW-DF2": 3.29, "RPBE": 3.44}, "deepest_minimum_over_the_solid_metal_eV": {"r²SCAN+rVV10": 5.82}, "top_over_the_solid_metal_eV": {"r²SCAN+rVV10": 9.21}}, "landing_from_above": {"nearest_neighbours_A": {"S": [2.42, 2.42, 2.42], "W": [3.06]}, "guest_hirshfeld_moment_muB": 4.04, "guest_bader_charge_e": 0.62, "largest_move_of_a_sheet_atom_A": 0.12, "cell_moment_muB": {"r²SCAN+rVV10": 6.0, "HSE06+rVV10": 6.0, "rev-vdW-DF2": 6.0, "RPBE": 6.0}, "highest_filled_and_lowest_empty_level_from_the_upper_vacuum_eV": {"r²SCAN+rVV10": [-4.78, -4.09], "HSE06+rVV10": [-4.87, -3.95]}}, "top_of_the_path": {"nearest_neighbours_A": {"S": [2.25, 2.35, 2.52, 2.65, 2.66], "W": [2.43, 2.5, 2.8, 2.87]}, "guest_hirshfeld_moment_muB": 0.0, "guest_bader_charge_e": 0.98, "sheet_bonds_opened": ["S–W from 2.41 to 3.41 Å", "S–W from 2.41 to 3.75 Å", "S–W from 2.41 to 3.68 Å"], "sheet_bonds_made": ["S–W from 3.98 to 2.61 Å"], "largest_move_of_a_sheet_atom_A": 1.34, "cell_moment_muB": {"r²SCAN+rVV10": 0.0, "HSE06+rVV10": 0.0, "rev-vdW-DF2": 0.0, "RPBE": 0.0}, "highest_filled_and_lowest_empty_level_from_the_upper_vacuum_eV": {"r²SCAN+rVV10": [-5.09, -4.72], "HSE06+rVV10": [-5.32, -4.58]}, "energy_of_bending_the_sheet_alone_eV": 10.1}, "lower_minimum_with_an_atom_of_the_sheet_out_of_its_place": {"under_the_deepest_that_counts_eV": 1.45, "from_the_axis_A": 2.29, "nearest_neighbours_A": {"S": [2.14, 2.48, 2.48], "W": [2.6, 2.6, 3.03]}, "sheet_bonds_opened": ["S–W from 2.41 to 4.37 Å", "S–W from 2.41 to 3.86 Å", "S–W from 2.41 to 4.37 Å"]}, "structures": {"about": "Cartesian positions in Å, from r²SCAN+rVV10, of the guest and of 24 of the sheet's atoms about its way.", "cell": [[14.265, 8.236, 0.0], [-14.265, 8.236, 0.0], [0.0, 0.0, 17.0]], "empty": ["W 3.17 1.83 0.00", "S -3.17 3.66 1.56", "S -3.17 3.66 -1.56", "W 0.00 1.83 0.00", "S 1.59 0.92 1.56", "S 1.59 0.92 -1.56", "W -1.58 4.58 0.00", "S 0.00 3.66 1.56", "S 0.00 3.66 -1.56", "W 1.59 4.58 0.00", "S 3.17 3.66 1.56", "S 3.17 3.66 -1.56", "W -1.58 -0.92 0.00", "S 0.00 -1.83 1.56", "S 0.00 -1.83 -1.56", "W 1.59 -0.92 0.00", "W -4.76 -0.92 0.00", "S -3.17 -1.83 1.56", "S -3.17 -1.83 -1.56", "S -4.76 0.92 1.56", "S -4.76 0.92 -1.56", "W -3.17 1.83 0.00", "S -1.58 0.92 1.56", "S -1.58 0.92 -1.56"], "landing_from_above": ["W 0.00 1.83 3.12", "W 3.18 1.84 0.01", "S -3.19 3.67 1.57", "S -3.17 3.66 -1.56", "W 0.00 1.83 0.06", "S 1.66 0.87 1.64", "S 1.57 0.93 -1.51", "W -1.60 4.58 0.01", "S 0.00 3.74 1.64", "S 0.00 3.64 -1.51", "W 1.60 4.58 0.01", "S 3.19 3.67 1.57", "S 3.17 3.66 -1.56", "W -1.59 -0.93 0.02", "S 0.00 -1.85 1.58", "S 0.00 -1.83 -1.56", "W 1.59 -0.93 0.02", "W -4.75 -0.91 0.00", "S -3.18 -1.85 1.56", "S -3.16 -1.83 -1.56", "S -4.78 0.91 1.56", "S -4.75 0.92 -1.56", "W -3.18 1.84 0.01", "S -1.66 0.87 1.64", "S -1.57 0.93 -1.51"], "top_of_the_path": ["W -1.39 2.02 0.58", "W 3.53 1.63 0.13", "S -3.21 3.53 1.45", "S -3.20 3.77 -1.73", "W 1.09 2.19 0.68", "S 2.10 0.62 2.01", "S 1.71 0.96 -1.25", "W -1.68 4.75 0.02", "S -0.12 3.97 1.84", "S -0.08 3.50 -1.20", "W 1.52 4.74 0.09", "S 3.08 3.58 1.64", "S 3.11 3.57 -1.42", "W -1.61 -0.81 0.19", "S 0.04 -1.85 1.66", "S 0.01 -1.68 -1.39", "W 1.68 -0.94 0.19", "W -4.88 -0.91 -0.11", "S -3.30 -1.80 1.54", "S -3.12 -1.77 -1.51", "S -4.91 0.92 1.39", "S -5.07 0.76 -1.88", "W -3.62 1.80 -0.38", "S -1.42 0.56 2.30", "S -1.70 0.92 -1.47"]}, "run_times": ["relaxation with r²SCAN+rVV10 in our DFT code (3 atoms): 5 s on 8 vCPUs (AMD EPYC).", "starting structures, relaxed by the learned potential PET-MAD-S 1.6 (81 atoms): 47 s on 4 vCPUs (AMD EPYC).", "r²SCAN+rVV10 relaxations in our DFT code, with searches for lower electronic states, 9 runs (81 to 82 atoms): 54 to 247 s each on 16 vCPUs (AMD EPYC, AMD EPYC 9755).", "a search for resting places and paths, by the learned potential PET-MAD-S 1.6 (82 atoms): 2,091 s on 8 vCPUs (AMD EPYC).", "r²SCAN+rVV10 climbing elastic band in our DFT code, with a search for lower electronic states at its top, 3 runs (82 atoms): 465 to 1,156 s each on 16 vCPUs (AMD EPYC).", "single points in our DFT code, with searches for lower electronic states, by r²SCAN+rVV10, rev-vdW-DF2, RPBE, 5 runs (1 to 82 atoms): 25 to 714 s each on 16 vCPUs (AMD EPYC, AMD EPYC 9755).", "HSE06+rVV10 single point in our DFT code, started from r²SCAN+rVV10's, with searches for lower electronic states, 4 runs (1 to 82 atoms): 11 to 37 s each on one H200.", "HSE06+rVV10 single point in our DFT code, started from r²SCAN+rVV10's, with searches for lower electronic states (82 atoms): 36 s on one H100.", "single points in our DFT code, with searches for lower electronic states, by r²SCAN+rVV10 (81 atoms): 135 s on 16 vCPUs (AMD EPYC).", "r²SCAN+rVV10 relaxation of the solid metal in our DFT code (1 atoms): 11 s on 8 vCPUs (AMD EPYC)."]}